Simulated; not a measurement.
{"material": "amorphous Ga₃₅Zr₂₅In₂₃Zn₁₇ oxide", "family": "amorphous oxide semiconductors", "design": {"base": "Ga", "second": "Zr", "second_percent": 25, "third": "In", "third_percent": 23, "fourth": "Zn", "fourth_percent": 17}, "nominal_atomic_percent": {"Ga": 13.78, "In": 9.06, "O": 60.63, "Zn": 6.69, "Zr": 9.84}, "method": "The learned potential PET-MAD-S 1.6 cooled 6 melts of about 101 atoms (starting temperature 3700 to 4400 K) at 81 to 96 K/ps, with its pressure corrected to DFT's, to 45% of their starting temperature, and then to 300 K in a few ps. r²SCAN+rVV10 then relaxed each glass's atoms and volume at 0 K. Springs kept the hot anions from pairing. So fast a quench leaves more disorder than a real glass has, and the composition may really crystallise or unmix. VASP then calculated the cells in r²SCAN+rVV10 at one k-point, without spin. A cell counts as relaxed if no force is over 0.15 eV/Å. A learned potential proposes how the ions follow a strain or a field, and directions in which it slides are pinned. That can leave one cell's modulus a fifth too high. The moduli are Voigt's averages, an upper bound. Neighbours are counted within 1.32 times the cation's usual distance to its three nearest anions, and their means are over the cations. The mean bond length averages each kind of bond's median. The formation energy is from the elements' crystals and molecules, whose runs had their own cutoff and k-meshes, with no correction. The electrons' responses are plain r²SCAN's. The spectrum is of independent electrons on a finer mesh, with the empty bands raised by HSE06's shift. Tauc's line is fitted where α is 30,000 to 200,000 per cm, and no gap is given where it ends well below the cells' lowest transitions. The index is at 633 nm, from ε∞ in a finite field, with that spectrum's dispersion.", "check_against_measurements": {"summary": "Against measurements on dense films and bulk glasses of oxides and oxynitrides, this method's mean error, and its root-mean-square error in a change, were: density 1% low and 5% (45 cases); Young's modulus 18% low and 21% (29 cases); index 1% high and 3% (34 cases); dielectric constant κ 3% low and 37% (76 cases); Tauc gap 13% low and 23% (31 cases, and 1 with no value). Over amorphous materials of all sorts, they were 1% high and 2% for 50 bond lengths, and 1% high and 13% for 53 coordination numbers. No formation energy or thermal conductivity was compared.", "properties": {"density": {"bar": "met", "least_change_taken_as_resolved": "12%"}, "Young's modulus": {"bar": "missed, with an error in a change of 21% (23% among films), against a bar of 11% and 64% for predicting no change", "least_change_taken_as_resolved": "26%"}, "refractive index": {"bar": "missed, with an error in a change of 4.1% among films, against a bar of 3.5% and 19% for predicting no change", "least_change_taken_as_resolved": "7%"}, "dielectric constant κ": {"bar": "missed, with an error in a change of 37% (45% among films), against a bar of 15% and 90% for predicting no change", "least_change_taken_as_resolved": "57%"}, "mean bond length": {"bar": "missed, with an error in a change of 2.7% among films, against a bar of 2% and 22% for predicting no change", "least_change_taken_as_resolved": "4%"}, "mean coordination number": {"bar": "missed, with an error in a change of 13% (15% among films), against a bar of 10% and 69% for predicting no change", "least_change_taken_as_resolved": "17%"}}}, "density_g_per_cm3": {"mean": 5.659, "standard_error": 0.07, "cells": 6}, "youngs_modulus_gpa": {"mean": 110.963, "standard_error": 2.969, "cells": 5}, "refractive_index": {"mean": 2.026, "standard_error": 0.018, "cells": 4}, "static_dielectric_constant": {"mean": 18.183, "standard_error": 0.934, "cells": 4}, "mean_coordination": {"mean": 5.238, "standard_error": 0.063, "cells": 6}, "mean_bond_length_angstrom": {"mean": 2.044, "standard_error": 0.004, "cells": 6}, "formation_energy_ev_per_atom": {"mean": -2.348, "standard_error": 0.006, "cells": 6}, "reuss_lower_bound_on_youngs_modulus_gpa": 102.17, "neighbours": {"Ga": {"O": {"number": 4.627, "median_distance_angstrom": 1.891}}, "In": {"O": {"number": 5.636, "median_distance_angstrom": 2.156}}, "O": {"Ga": {"number": 1.043, "median_distance_angstrom": 1.891}, "In": {"number": 0.842, "median_distance_angstrom": 2.156}, "Zn": {"number": 0.484, "median_distance_angstrom": 1.998}, "Zr": {"number": 1.033, "median_distance_angstrom": 2.13}}, "Zn": {"O": {"number": 4.341, "median_distance_angstrom": 1.998}}, "Zr": {"O": {"number": 6.333, "median_distance_angstrom": 2.13}}}, "notes_on_the_results": {"remarks": ["Cell 2 gave no elastic constants. They came out unstable, which this method's noise can cause.", "HSE06's highest filled and lowest empty levels at Γ, which may be a defect's, lie 3.59, 3.33, 3.32, 3.34 eV apart in the cells. It puts the six levels on each side of the gap 1.18 eV further apart, on average, than r²SCAN does.", "No Tauc gap is given, since the fitted line ends below the cells' lowest transitions.", "The cells' own indices are 2.032, 2.068, 2.024, 1.979, and those cells' mean density is 5.654 g/cm³."]}, "run_times": ["melt and quench on the learned potential PET-MAD-S 1.6 (with VASP's single points, to correct its pressure), 6 runs (99 to 104 atoms): 2,486 to 3,972 s each on 16 vCPUs (AMD EPYC, Intel Xeon).", "r²SCAN+rVV10 relaxation in VASP, 6 runs (99 to 104 atoms): 819 to 8,417 s each on 16 vCPUs (AMD EPYC, Intel Xeon).", "r²SCAN response to a field in VASP, 4 runs (99 to 104 atoms): 1,521 to 2,799 s each on 16 vCPUs (AMD EPYC, Intel Xeon).", "r²SCAN+rVV10 force constants in VASP, 4 runs (99 to 104 atoms): 1,453 to 2,635 s each on 16 vCPUs (Intel Xeon).", "r²SCAN+rVV10 elastic constants in VASP, 5 runs (99 to 104 atoms): 2,441 to 3,630 s each on 16 vCPUs (AMD EPYC, Intel Xeon).", "HSE06 levels in VASP, 4 runs (99 to 104 atoms): 418 to 600 s each on 16 vCPUs (AMD EPYC, Intel Xeon).", "r²SCAN optical spectrum in VASP, 4 runs (99 to 104 atoms): 1,870 to 2,222 s each on 16 vCPUs (AMD EPYC, Intel Xeon).", "r²SCAN+rVV10 elastic constants in VASP, with no result: 4,423 s on 16 vCPUs (Intel Xeon).", "r²SCAN response to a field in VASP (again, by damped steps, as the Born charges had missed their sum rule) (104 atoms): 7,471 s on 16 vCPUs (AMD EPYC)."]}